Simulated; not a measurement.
{"formula": "SrTa2O6", "space_group": "Pnma", "property": "core-level shift in X-ray photoemission", "of": {"line": "Ta 4f", "reference": "tantalum, in space group 229"}, "method": {"name": "r²SCAN without spin–orbit coupling, with a core electron taken out of one atom in a supercell of 72 atoms, and the valence electrons relaxed (ΔSCF). Our own script subtracts the reference crystal's result", "program": "VASP 6.6.1, with our DFT code and pydefect 0.10.1 for a charged supercell's images", "known_error": "In our tests on 16 lines of oxides with a gap, 11 shifts were 0.4 to 1.5 eV above the measured ones, by 1.1 on average, and the others, which were Ti's and those of the narrow-gap Bi₂O₂Se, were up to 0.8 below them."}, "notes": ["The hole leaves the supercell charged. The screening part includes a correction of +0.46 eV for its periodic images, with the electrons' permittivity of 4.1 to 4.9 that our DFT code gives in r²SCAN.", "Counted from the valence band's top, as the known error's measurements of such crystals are too, a shift tells as much of that top as of the atom's charge. Counted from the Fermi level, as most spectra are, the line would lie higher by up to that top's real distance from the conduction band. The top is r²SCAN's, whose error differs between kinds of state, so a small shift between two crystals with unlike tops may be the functional's.", "A positive shift is a higher binding energy than the reference's. The initial-state part is from the level's depth in the ground state, and the screening part is positive where the hole is screened less well than in the reference. Satellites, vibrations and surfaces are left out.", "The level's depth is from the crystal's own cell, and the screening part from two runs of the supercell with the same settings, with the hole and without. There the hole's atom is a species of its own, and the others may have softer PAW files.", "The reference was calculated at its measured structure.", "The remaining notes are on the crystal's structure and ground state.", "In a wide-gap oxide of Ti, V, Nb, Ta, Mo or W, the gap in r²SCAN is typically 0 to 15% below the measured edge of absorption, by our tests."], "values": {"binding_energy_from_the_valence_band_top_eV": 23.34, "binding_energy_shift_eV": 1.74, "initial_state_part_eV": -0.12, "screening_part_eV": 1.85, "counted_from": "the valence band's top", "reference_counted_from": "the Fermi level"}, "structure": {"cell": {"a": 11.044, "b": 7.639, "c": 5.625}, "sites": [["Sr", "4c", 0.0395, 0.25, 0.0378], ["Ta", "8d", 0.1425, 0.5043, 0.5355], ["O", "4c", 0.1459, 0.25, 0.4699], ["O", "4c", 0.3702, 0.25, 0.1384], ["O", "8d", 0.0242, 0.5336, 0.2819], ["O", "8d", 0.2135, 0.0488, 0.859]], "relaxed_in": "r²SCAN", "starting_structure": "a measured one from the Crystallography Open Database"}, "ground_state": {"method": "r²SCAN", "program": "our DFT code", "energy_above_hull_meV_per_atom": 0, "magnetic_order": "none"}, "run_times": {"this_property": ["Our DFT code, r²SCAN DFPT permittivity and Born charges with their ground state (36 atoms, 24 k-points, 96-point k-mesh for the field's response in a reduced basis): 3.8 min on 16 vCPUs (AMD EPYC).", "pydefect, image-charge correction: 2 s on 4 vCPUs (AMD EPYC).", "Its runs, timed or not, include those on its reference."]}}